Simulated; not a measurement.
{"series": "Ions by the loss of X from TeMeX, in the gas", "what_changes": "the ligand X", "about": "These values are gathered from the members' own records, and the series may have further members that aren't given here. A pair of members is compared in the methods that have both. The methods disagree on it if two put it in opposite orders, each by more than any stated margin, and it's otherwise too close to tell if one is within that margin. Signs are counted likewise. A percentage is null where the mean size is within the margin. Agreement between methods doesn't show that they're right.", "quantities": [{"quantity": "the threshold at 0 K of dissociative attachment, with the electron on what is lost, in eV", "methods_and_checks": ["A threshold is the least energy that an electron has to bring for the parts at rest, with no barrier or resonance calculated, and a negative one means that the step gives out energy. Single points in PySCF, in a triple-zeta basis with diffuse functions (quadruple zeta for CCSD(T)), on ωB97X-D3(BJ) structures, with a shared spin–orbit shift and, unless the value is vertical, zero-point energy. A member may never have been made. Each ion has the lowest form that any start reached. Other isomers weren't searched for, and may lie lower. Thresholds of attachment aren't checked against measurements."], "members": [{"member": "e⁻ + TeHMe → TeMe + H⁻ (X = H)", "ωB97M-V": 1.89, "PBE0-D3(BJ)": 2.04, "r²SCAN-D4": 1.96, "B2GP-PLYP-D3(BJ)": 2.08, "CCSD(T)": 1.96}, {"member": "e⁻ + TeMe2 → TeMe + CH3⁻ (X = Me)", "ωB97M-V": 2.13, "PBE0-D3(BJ)": 2.27, "r²SCAN-D4": 2.15, "B2GP-PLYP-D3(BJ)": 2.19, "CCSD(T)": 2.14}, {"member": "e⁻ + TeMe(CF3) → TeMe + CF3⁻ (X = CF3, trifluoromethyl)", "ωB97M-V": 0.43, "PBE0-D3(BJ)": 0.65, "r²SCAN-D4": 0.59, "B2GP-PLYP-D3(BJ)": 0.5, "CCSD(T)": 0.47}, {"member": "e⁻ + TeMe(vinyl) → TeMe + C2H3⁻ (X = vinyl, vinyl)", "ωB97M-V": 1.89, "PBE0-D3(BJ)": 2.1, "r²SCAN-D4": 2.01, "B2GP-PLYP-D3(BJ)": 2.03, "CCSD(T)": 1.95}, {"member": "e⁻ + TeMePh → TeMe + Ph⁻ (X = Ph)", "ωB97M-V": 1.51, "PBE0-D3(BJ)": 1.73, "r²SCAN-D4": 1.64, "B2GP-PLYP-D3(BJ)": 1.67, "CCSD(T)": 1.58}, {"member": "e⁻ + TeMe(SiH3) → TeMe + SiH3⁻ (X = SiH3, silyl)", "ωB97M-V": 1.14, "PBE0-D3(BJ)": 1.27, "r²SCAN-D4": 1.2, "B2GP-PLYP-D3(BJ)": 1.35, "CCSD(T)": 1.18}, {"member": "e⁻ + TeMeCl → TeMe + Cl⁻ (X = Cl)", "ωB97M-V": -0.98, "PBE0-D3(BJ)": -0.87, "r²SCAN-D4": -0.94, "B2GP-PLYP-D3(BJ)": -0.96, "CCSD(T)": -0.94}, {"member": "e⁻ + TeMeBr → TeMe + Br⁻ (X = Br)", "ωB97M-V": -1.18, "PBE0-D3(BJ)": -1.05, "r²SCAN-D4": -1.13, "B2GP-PLYP-D3(BJ)": -1.11, "CCSD(T)": -1.15}, {"member": "e⁻ + TeMe(NCO) → TeMe + NCO⁻ (X = NCO, isocyanato)", "ωB97M-V": -0.98, "PBE0-D3(BJ)": -0.84, "r²SCAN-D4": -0.89, "B2GP-PLYP-D3(BJ)": -0.94, "CCSD(T)": -1.0}, {"member": "e⁻ + TeMe(NHMe) → TeMe + NHMe⁻ (X = NHMe, methylamido)", "ωB97M-V": 1.51, "PBE0-D3(BJ)": 1.6, "r²SCAN-D4": 1.48, "B2GP-PLYP-D3(BJ)": 1.56, "CCSD(T)": 1.53}, {"member": "e⁻ + TeMe(NHtBu) → TeMe + NHtBu⁻ (X = NHtBu, tert-butylamido)", "ωB97M-V": 1.26, "PBE0-D3(BJ)": 1.36, "r²SCAN-D4": 1.2, "B2GP-PLYP-D3(BJ)": 1.3, "CCSD(T)": 1.25}, {"member": "e⁻ + TeMe(NEt2) → TeMe + NEt2⁻ (X = NEt2, diethylamido)", "ωB97M-V": 0.96, "PBE0-D3(BJ)": 1.01, "r²SCAN-D4": 0.83, "B2GP-PLYP-D3(BJ)": 1.02, "CCSD(T)": 0.99}, {"member": "e⁻ + TeMe(NiPr2) → TeMe + NiPr2⁻ (X = NiPr2, diisopropylamido)", "ωB97M-V": 0.92, "PBE0-D3(BJ)": 1.0, "r²SCAN-D4": 0.79, "B2GP-PLYP-D3(BJ)": 0.98, "CCSD(T)": 0.9}, {"member": "e⁻ + TeMe(OtBu) → TeMe + OtBu⁻ (X = OtBu, tert-butoxo)", "ωB97M-V": 0.38, "PBE0-D3(BJ)": 0.42, "r²SCAN-D4": 0.32, "B2GP-PLYP-D3(BJ)": 0.42, "CCSD(T)": 0.41}, {"member": "e⁻ + TeMe(OSiMe3) → TeMe + OSiMe3⁻ (X = OSiMe3, trimethylsiloxo)", "ωB97M-V": -0.17, "PBE0-D3(BJ)": -0.09, "r²SCAN-D4": -0.19, "B2GP-PLYP-D3(BJ)": -0.13, "CCSD(T)": -0.18}, {"member": "e⁻ + TeMe(SH) → TeMe + SH⁻ (X = SH, sulfanyl)", "ωB97M-V": -0.09, "PBE0-D3(BJ)": 0.06, "r²SCAN-D4": -0.03, "B2GP-PLYP-D3(BJ)": -0.02, "CCSD(T)": -0.08}, {"member": "e⁻ + TeMe(SMe) → TeMe + SMe⁻ (X = SMe, methanethiolato)", "ωB97M-V": 0.29, "PBE0-D3(BJ)": 0.46, "r²SCAN-D4": 0.39, "B2GP-PLYP-D3(BJ)": 0.39, "CCSD(T)": 0.31}], "agreement": {"margin": 0.05, "all methods": {"on_each_member's_sign": {"agree": 16, "disagree": 1}, "on_each_pair's_order": {"agree": 129, "disagree": 1, "too_close_to_tell": 6}}, "PBE0-D3(BJ) against ωB97M-V": {"on_each_member's_sign": {"agree": 16, "disagree": 1}, "on_each_pair's_order": {"agree": 130, "disagree": 0, "too_close_to_tell": 6}, "mean_difference": 0.13, "mean_absolute_difference_as_percent_of_the_mean_size": 12.5, "mean_absolute_difference_in_changes_between_members_as_percent_of_their_mean_size": 5.2}, "r²SCAN-D4 against ωB97M-V": {"on_each_member's_sign": {"agree": 16, "disagree": 0, "too_close_to_tell": 1}, "on_each_pair's_order": {"agree": 129, "disagree": 1, "too_close_to_tell": 6}, "mean_difference": 0.0276, "mean_absolute_difference_as_percent_of_the_mean_size": 7.5, "mean_absolute_difference_in_changes_between_members_as_percent_of_their_mean_size": 8.2}, "B2GP-PLYP-D3(BJ) against ωB97M-V": {"on_each_member's_sign": {"agree": 16, "disagree": 0, "too_close_to_tell": 1}, "on_each_pair's_order": {"agree": 129, "disagree": 0, "too_close_to_tell": 7}, "mean_difference": 0.0835, "mean_absolute_difference_as_percent_of_the_mean_size": 8.0, "mean_absolute_difference_in_changes_between_members_as_percent_of_their_mean_size": 4.9}, "CCSD(T) against ωB97M-V": {"on_each_member's_sign": {"agree": 17, "disagree": 0}, "on_each_pair's_order": {"agree": 131, "disagree": 0, "too_close_to_tell": 5}, "mean_difference": 0.0241, "mean_absolute_difference_as_percent_of_the_mean_size": 3.0, "mean_absolute_difference_in_changes_between_members_as_percent_of_their_mean_size": 2.7}}}, {"quantity": "the threshold at 0 K of dissociative ionisation, in eV", "methods_and_checks": ["A threshold is the least energy that an electron has to bring for the parts at rest, with no barrier or resonance calculated, and a negative one means that the step gives out energy. Single points in PySCF, in a triple-zeta basis with diffuse functions (quadruple zeta for CCSD(T)), on ωB97X-D3(BJ) structures, with a shared spin–orbit shift and, unless the value is vertical, zero-point energy. A member may never have been made. Each ion has the lowest form that any start reached. Other isomers weren't searched for, and may lie lower. The check that follows covers only the members that are marked as within it. On 16 measured thresholds of dissociative ionisation (of halomethanes, three hydrides and three carbonyls), ωB97M-V is off by a mean of 0.25 eV (2.1%), which passes the limit of 3% that was set beforehand, as do its trends."], "members": [{"member": "e⁻ + TeHMe → TeMe⁺ + H + 2 e⁻ (X = H)", "ωB97M-V": 11.02, "PBE0-D3(BJ)": 10.95, "r²SCAN-D4": 10.95, "B2GP-PLYP-D3(BJ)": 10.89, "CCSD(T)": 11.02}, {"member": "e⁻ + TeMe2 → TeMe⁺ + CH3 + 2 e⁻ (X = Me)", "ωB97M-V": 10.55, "PBE0-D3(BJ)": 10.52, "r²SCAN-D4": 10.33, "B2GP-PLYP-D3(BJ)": 10.44, "CCSD(T)": 10.52}, {"member": "e⁻ + TeMe(CF3) → TeMe⁺ + CF3 + 2 e⁻ (X = CF3, trifluoromethyl)", "ωB97M-V": 10.64, "PBE0-D3(BJ)": 10.47, "r²SCAN-D4": 10.4, "B2GP-PLYP-D3(BJ)": 10.46, "CCSD(T)": 10.57}, {"member": "e⁻ + TeMe(vinyl) → TeMe⁺ + C2H3 + 2 e⁻ (X = vinyl, vinyl)", "ωB97M-V": 10.96, "PBE0-D3(BJ)": 10.95, "r²SCAN-D4": 10.79, "B2GP-PLYP-D3(BJ)": 10.93, "CCSD(T)": 10.95}, {"member": "e⁻ + TeMePh → TeMe⁺ + Ph + 2 e⁻ (X = Ph)", "ωB97M-V": 11.01, "PBE0-D3(BJ)": 10.97, "r²SCAN-D4": 10.8, "B2GP-PLYP-D3(BJ)": 11.03, "CCSD(T)": 11.03}, {"member": "e⁻ + TeMe(SiH3) → TeMe⁺ + SiH3 + 2 e⁻ (X = SiH3, silyl)", "ωB97M-V": 10.95, "PBE0-D3(BJ)": 10.91, "r²SCAN-D4": 10.78, "B2GP-PLYP-D3(BJ)": 10.89, "CCSD(T)": 10.89}, {"member": "e⁻ + TeMeCl → TeMe⁺ + Cl + 2 e⁻ (X = Cl)", "ωB97M-V": 10.97, "PBE0-D3(BJ)": 10.97, "r²SCAN-D4": 10.94, "B2GP-PLYP-D3(BJ)": 10.85, "CCSD(T)": 10.92}, {"member": "e⁻ + TeMeBr → TeMe⁺ + Br + 2 e⁻ (X = Br)", "ωB97M-V": 10.42, "PBE0-D3(BJ)": 10.54, "r²SCAN-D4": 10.5, "B2GP-PLYP-D3(BJ)": 10.42, "CCSD(T)": 10.45}, {"member": "e⁻ + TeMe(NCO) → TeMe⁺ + NCO + 2 e⁻ (X = NCO, isocyanato)", "ωB97M-V": 10.87, "PBE0-D3(BJ)": 10.89, "r²SCAN-D4": 10.77, "B2GP-PLYP-D3(BJ)": 10.95, "CCSD(T)": 10.92}, {"member": "e⁻ + TeMe(NHMe) → TeMe⁺ + NHMe + 2 e⁻ (X = NHMe, methylamido)", "ωB97M-V": 10.26, "PBE0-D3(BJ)": 10.19, "r²SCAN-D4": 10.04, "B2GP-PLYP-D3(BJ)": 10.22, "CCSD(T)": 10.3}, {"member": "e⁻ + TeMe(NHtBu) → TeMe⁺ + NHtBu + 2 e⁻ (X = NHtBu, tert-butylamido)", "ωB97M-V": 10.36, "PBE0-D3(BJ)": 10.3, "r²SCAN-D4": 10.15, "B2GP-PLYP-D3(BJ)": 10.33, "CCSD(T)": 10.4}, {"member": "e⁻ + TeMe(NEt2) → TeMe⁺ + NEt2 + 2 e⁻ (X = NEt2, diethylamido)", "ωB97M-V": 9.99, "PBE0-D3(BJ)": 9.92, "r²SCAN-D4": 9.74, "B2GP-PLYP-D3(BJ)": 9.99, "CCSD(T)": 10.06}, {"member": "e⁻ + TeMe(NiPr2) → TeMe⁺ + NiPr2 + 2 e⁻ (X = NiPr2, diisopropylamido)", "ωB97M-V": 10.03, "PBE0-D3(BJ)": 9.96, "r²SCAN-D4": 9.75, "B2GP-PLYP-D3(BJ)": 10.02, "CCSD(T)": 10.06}, {"member": "e⁻ + TeMe(OtBu) → TeMe⁺ + OtBu + 2 e⁻ (X = OtBu, tert-butoxo)", "ωB97M-V": 10.52, "PBE0-D3(BJ)": 10.41, "r²SCAN-D4": 10.34, "B2GP-PLYP-D3(BJ)": 10.54, "CCSD(T)": 10.63}, {"member": "e⁻ + TeMe(OSiMe3) → TeMe⁺ + OSiMe3 + 2 e⁻ (X = OSiMe3, trimethylsiloxo)", "ωB97M-V": 11.09, "PBE0-D3(BJ)": 10.98, "r²SCAN-D4": 10.89, "B2GP-PLYP-D3(BJ)": 11.13, "CCSD(T)": 11.2}, {"member": "e⁻ + TeMe(SH) → TeMe⁺ + SH + 2 e⁻ (X = SH, sulfanyl)", "ωB97M-V": 10.54, "PBE0-D3(BJ)": 10.57, "r²SCAN-D4": 10.49, "B2GP-PLYP-D3(BJ)": 10.46, "CCSD(T)": 10.5}, {"member": "e⁻ + TeMe(SMe) → TeMe⁺ + SMe + 2 e⁻ (X = SMe, methanethiolato)", "ωB97M-V": 10.46, "PBE0-D3(BJ)": 10.48, "r²SCAN-D4": 10.4, "B2GP-PLYP-D3(BJ)": 10.41, "CCSD(T)": 10.45}], "agreement": {"margin": 0.05, "all methods": {"on_each_member's_sign": {"agree": 17, "disagree": 0}, "on_each_pair's_order": {"agree": 99, "disagree": 16, "too_close_to_tell": 21}}, "PBE0-D3(BJ) against ωB97M-V": {"on_each_member's_sign": {"agree": 17, "disagree": 0}, "on_each_pair's_order": {"agree": 108, "disagree": 4, "too_close_to_tell": 24}, "mean_difference": -0.0388, "mean_absolute_difference_as_percent_of_the_mean_size": 0.6, "mean_absolute_difference_in_changes_between_members_as_percent_of_their_mean_size": 18.4}, "r²SCAN-D4 against ωB97M-V": {"on_each_member's_sign": {"agree": 17, "disagree": 0}, "on_each_pair's_order": {"agree": 110, "disagree": 7, "too_close_to_tell": 19}, "mean_difference": -0.152, "mean_absolute_difference_as_percent_of_the_mean_size": 1.5, "mean_absolute_difference_in_changes_between_members_as_percent_of_their_mean_size": 26.7}, "B2GP-PLYP-D3(BJ) against ωB97M-V": {"on_each_member's_sign": {"agree": 17, "disagree": 0}, "on_each_pair's_order": {"agree": 109, "disagree": 4, "too_close_to_tell": 23}, "mean_difference": -0.04, "mean_absolute_difference_as_percent_of_the_mean_size": 0.6, "mean_absolute_difference_in_changes_between_members_as_percent_of_their_mean_size": 19.3}, "CCSD(T) against ωB97M-V": {"on_each_member's_sign": {"agree": 17, "disagree": 0}, "on_each_pair's_order": {"agree": 115, "disagree": 1, "too_close_to_tell": 20}, "mean_difference": 0.0135, "mean_absolute_difference_as_percent_of_the_mean_size": 0.4, "mean_absolute_difference_in_changes_between_members_as_percent_of_their_mean_size": 15.7}}}, {"quantity": "the threshold at 0 K of dissociative attachment, with the electron on what remains, in eV", "methods_and_checks": ["A threshold is the least energy that an electron has to bring for the parts at rest, with no barrier or resonance calculated, and a negative one means that the step gives out energy. Single points in PySCF, in a triple-zeta basis with diffuse functions (quadruple zeta for CCSD(T)), on ωB97X-D3(BJ) structures, with a shared spin–orbit shift and, unless the value is vertical, zero-point energy. A member may never have been made. Each ion has the lowest form that any start reached. Other isomers weren't searched for, and may lie lower. Thresholds of attachment aren't checked against measurements."], "members": [{"member": "e⁻ + TeHMe → TeMe⁻ + H (X = H)", "ωB97M-V": 1.03, "PBE0-D3(BJ)": 1.02, "r²SCAN-D4": 1.03, "B2GP-PLYP-D3(BJ)": 0.99, "CCSD(T)": 1.02}, {"member": "e⁻ + TeMe2 → TeMe⁻ + CH3 (X = Me)", "ωB97M-V": 0.57, "PBE0-D3(BJ)": 0.59, "r²SCAN-D4": 0.41, "B2GP-PLYP-D3(BJ)": 0.55, "CCSD(T)": 0.52}, {"member": "e⁻ + TeMe(CF3) → TeMe⁻ + CF3 (X = CF3, trifluoromethyl)", "ωB97M-V": 0.65, "PBE0-D3(BJ)": 0.54, "r²SCAN-D4": 0.48, "B2GP-PLYP-D3(BJ)": 0.56, "CCSD(T)": 0.57}, {"member": "e⁻ + TeMe(vinyl) → TeMe⁻ + C2H3 (X = vinyl, vinyl)", "ωB97M-V": 0.97, "PBE0-D3(BJ)": 1.01, "r²SCAN-D4": 0.87, "B2GP-PLYP-D3(BJ)": 1.03, "CCSD(T)": 0.95}, {"member": "e⁻ + TeMePh → TeMe⁻ + Ph (X = Ph)", "ωB97M-V": 1.02, "PBE0-D3(BJ)": 1.04, "r²SCAN-D4": 0.88, "B2GP-PLYP-D3(BJ)": 1.14, "CCSD(T)": 1.03}, {"member": "e⁻ + TeMe(SiH3) → TeMe⁻ + SiH3 (X = SiH3, silyl)", "ωB97M-V": 0.97, "PBE0-D3(BJ)": 0.98, "r²SCAN-D4": 0.86, "B2GP-PLYP-D3(BJ)": 1.0, "CCSD(T)": 0.89}, {"member": "e⁻ + TeMeCl → TeMe⁻ + Cl (X = Cl)", "ωB97M-V": 0.99, "PBE0-D3(BJ)": 1.04, "r²SCAN-D4": 1.02, "B2GP-PLYP-D3(BJ)": 0.95, "CCSD(T)": 0.92}, {"member": "e⁻ + TeMeBr → TeMe⁻ + Br (X = Br)", "ωB97M-V": 0.44, "PBE0-D3(BJ)": 0.6, "r²SCAN-D4": 0.59, "B2GP-PLYP-D3(BJ)": 0.53, "CCSD(T)": 0.45}, {"member": "e⁻ + TeMe(NCO) → TeMe⁻ + NCO (X = NCO, isocyanato)", "ωB97M-V": 0.89, "PBE0-D3(BJ)": 0.96, "r²SCAN-D4": 0.85, "B2GP-PLYP-D3(BJ)": 1.06, "CCSD(T)": 0.92}, {"member": "e⁻ + TeMe(NHMe) → TeMe⁻ + NHMe (X = NHMe, methylamido)", "ωB97M-V": 0.28, "PBE0-D3(BJ)": 0.26, "r²SCAN-D4": 0.13, "B2GP-PLYP-D3(BJ)": 0.32, "CCSD(T)": 0.3}, {"member": "e⁻ + TeMe(NHtBu) → TeMe⁻ + NHtBu (X = NHtBu, tert-butylamido)", "ωB97M-V": 0.38, "PBE0-D3(BJ)": 0.37, "r²SCAN-D4": 0.23, "B2GP-PLYP-D3(BJ)": 0.43, "CCSD(T)": 0.4}, {"member": "e⁻ + TeMe(NEt2) → TeMe⁻ + NEt2 (X = NEt2, diethylamido)", "ωB97M-V": 0.01, "PBE0-D3(BJ)": -0.01, "r²SCAN-D4": -0.18, "B2GP-PLYP-D3(BJ)": 0.09, "CCSD(T)": 0.06}, {"member": "e⁻ + TeMe(NiPr2) → TeMe⁻ + NiPr2 (X = NiPr2, diisopropylamido)", "ωB97M-V": 0.04, "PBE0-D3(BJ)": 0.03, "r²SCAN-D4": -0.16, "B2GP-PLYP-D3(BJ)": 0.12, "CCSD(T)": 0.06}, {"member": "e⁻ + TeMe(OtBu) → TeMe⁻ + OtBu (X = OtBu, tert-butoxo)", "ωB97M-V": 0.54, "PBE0-D3(BJ)": 0.48, "r²SCAN-D4": 0.42, "B2GP-PLYP-D3(BJ)": 0.65, "CCSD(T)": 0.63}, {"member": "e⁻ + TeMe(OSiMe3) → TeMe⁻ + OSiMe3 (X = OSiMe3, trimethylsiloxo)", "ωB97M-V": 1.1, "PBE0-D3(BJ)": 1.05, "r²SCAN-D4": 0.97, "B2GP-PLYP-D3(BJ)": 1.24, "CCSD(T)": 1.2}, {"member": "e⁻ + TeMe(SH) → TeMe⁻ + SH (X = SH, sulfanyl)", "ωB97M-V": 0.56, "PBE0-D3(BJ)": 0.64, "r²SCAN-D4": 0.57, "B2GP-PLYP-D3(BJ)": 0.56, "CCSD(T)": 0.5}, {"member": "e⁻ + TeMe(SMe) → TeMe⁻ + SMe (X = SMe, methanethiolato)", "ωB97M-V": 0.47, "PBE0-D3(BJ)": 0.55, "r²SCAN-D4": 0.48, "B2GP-PLYP-D3(BJ)": 0.52, "CCSD(T)": 0.45}], "agreement": {"margin": 0.05, "all methods": {"on_each_member's_sign": {"agree": 15, "disagree": 2}, "on_each_pair's_order": {"agree": 99, "disagree": 16, "too_close_to_tell": 21}}, "PBE0-D3(BJ) against ωB97M-V": {"on_each_member's_sign": {"agree": 15, "disagree": 0, "too_close_to_tell": 2}, "on_each_pair's_order": {"agree": 106, "disagree": 4, "too_close_to_tell": 26}, "mean_difference": 0.0141, "mean_absolute_difference_as_percent_of_the_mean_size": 7.5, "mean_absolute_difference_in_changes_between_members_as_percent_of_their_mean_size": 17.7}, "r²SCAN-D4 against ωB97M-V": {"on_each_member's_sign": {"agree": 15, "disagree": 0, "too_close_to_tell": 2}, "on_each_pair's_order": {"agree": 110, "disagree": 7, "too_close_to_tell": 19}, "mean_difference": -0.0859, "mean_absolute_difference_as_percent_of_the_mean_size": 17.0, "mean_absolute_difference_in_changes_between_members_as_percent_of_their_mean_size": 26.5}, "B2GP-PLYP-D3(BJ) against ωB97M-V": {"on_each_member's_sign": {"agree": 15, "disagree": 0, "too_close_to_tell": 2}, "on_each_pair's_order": {"agree": 108, "disagree": 4, "too_close_to_tell": 24}, "mean_difference": 0.0488, "mean_absolute_difference_as_percent_of_the_mean_size": 11.1, "mean_absolute_difference_in_changes_between_members_as_percent_of_their_mean_size": 20.1}, "CCSD(T) against ωB97M-V": {"on_each_member's_sign": {"agree": 15, "disagree": 0, "too_close_to_tell": 2}, "on_each_pair's_order": {"agree": 114, "disagree": 1, "too_close_to_tell": 21}, "mean_difference": -0.00235, "mean_absolute_difference_as_percent_of_the_mean_size": 6.8, "mean_absolute_difference_in_changes_between_members_as_percent_of_their_mean_size": 15.6}}}]}